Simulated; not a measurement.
{"formula": "KFe3Cl12", "space_group": "R3c", "property": "magnetic ground state among collinear orders", "method": {"name": "r²SCAN+U+rVV10 (U = 2.5 eV on Fe)", "program": "dft", "known_error": "On oxides and halides with a U in our tests, it told rightly whether a magnet has a net moment or is an antiferromagnet in 158 of 184, missed measured ordered moments by 0.3 μB on average, and gave an order to 10 of 11 that really have none. Its competing phases and elements may have used any of our builds. Put on one zero, their energies agreed within 0.13 meV per atom in nine of ten, but about one magnetic run in fifty ended in another state."}, "notes": ["The moments are spins alone, and a site's is that within a sphere whose radius is about 0.4 of its atom's shortest bond.", "A label such as Cl2 counts that element's sites, in the structure's order.", "The polarisation is averaged over about 0.1 eV."], "caution": "Some of these results are doubtful; see the notes after them.", "structure": {"cell": {"a": 10.601, "c": 32.021}, "sites": [["K", "6a", 0, 0, 0], ["Fe", "18b", 0.0194, 0.3616, 0.283], ["Cl", "18b", 0.0481, 0.4963, 0.4618], ["Cl", "18b", 0.0234, 0.4707, 0.3408], ["Cl", "18b", 0.0795, 0.5077, 0.2296], ["Cl", "18b", 0.0631, 0.5231, 0.1033]], "relaxed_in": "r²SCAN+U+rVV10 (U = 2.5 eV on Fe)", "starting_structure": "a calculated one from the Alexandria database"}, "values": {"magnetic_order": "ferromagnetic", "kind_of_order_is_decided_in_this_method": true, "net_moment_μB_per_formula_unit": 13.0, "magnetisation_T": 0.29, "site_moments_μB": {"Fe": 3.73, "Cl2": 0.07, "Cl3": 0.1}, "spin_polarisation_at_fermi_level_percent": 100, "whole_band_gap_of_the_insulating_spin_eV": 2.81, "list_of_orders": [{"order": "parallel spins", "energy_meV_per_magnetic_atom": 0}, {"order": "spins opposed in none of the Fe–Fe pairs at 5.68 Å and half at 6.28 Å", "energy_meV_per_magnetic_atom": 4.1}, {"order": "spins opposed in none of the Fe–Fe pairs at 5.68 Å and all at 6.28 Å", "energy_meV_per_magnetic_atom": 7.6}, {"order": "spins opposed in 1/3 of the Fe–Fe pairs at 5.68 Å and 1/3 at 6.28 Å", "energy_meV_per_magnetic_atom": 23}]}, "ground_state": {"method": "r²SCAN+U+rVV10", "program": "dft", "energy_above_hull_meV_per_atom": 171}, "notes_on_the_results": {"notes": ["By their coarse meshes of k-points, the list's energies can be several meV off.", "The crystal's relaxation moved far from the starting structure.", "This is the lowest state found from 20 collinear starts. The list's distances and energies, per Fe, are from rougher runs with fewer k-points, on the structure relaxed from parallel spins. With the full k-points, and relaxed only where that promised a gain, the best other state lies 4.1 meV per Fe higher. The list leaves out further states, from +26 up.", "The electrons with a U may settle in several states, and this is the lowest that a search found in this cell.", "The ground state's Fermi level lies about 0.3 eV below a gap of about 2.1 eV, with 4 holes between them for every 32 atoms. It is a half-metal, with its gap in the minority spin.", "The crystal comes out as a metal with its U, which suits insulators: a U favours moments, and an order of charges or orbitals that would open a gap can be missed."]}}